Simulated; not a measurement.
{"formula": "YCuAu4Zn2", "space_group": "R-3m", "property": "electric field gradients and quadrupole couplings", "method": {"name": "r²SCAN", "program": "dft", "known_error": "These runs use's own PAW data, which differ from the ground state's."}, "notes": ["The gradients are for atoms at rest. Vzz is the tensor's principal value of largest size. A coupling is the size of eQVzz/h, for the isotope's tabulated quadrupole moment Q (Stone, IAEA, INDC(NDS)-0833, 2021). A site's number counts its element's sites in the structure's order.", "Spin–orbit coupling is left out, which can move the gradients at and beside Au. In our tests it moved some heavy elements' by next to nothing, and Bi's in Bi₂Se₃ by over half."], "caution": "Some of these results are doubtful; see the notes after them.", "structure": {"cell": {"a": 4.383, "c": 25.537}, "sites": [["Y", "3a", 0, 0, 0], ["Cu", "3b", 0, 0, 0.5], ["Au", "6c", 0, 0, 0.131], ["Au", "6c", 0, 0, 0.3974], ["Zn", "6c", 0, 0, 0.2397]], "relaxed_in": "r²SCAN", "starting_structure": "a calculated one from the Alexandria database"}, "values": {"sites": {"Y": {"Vzz_1e21_V_per_m2": -0.17, "asymmetry": 0.0}, "Cu": {"Vzz_1e21_V_per_m2": 0.78, "asymmetry": 0.0, "isotope": "63Cu", "quadrupole_coupling_size_MHz": 4.14, "highest_NQR_line_MHz": 2.07}, "Au1": {"Vzz_1e21_V_per_m2": 6.6, "asymmetry": 0.0, "Vzz_axis": "along c (towards a neighbouring Zn)", "isotope": "197Au", "quadrupole_coupling_size_MHz": 87.3, "highest_NQR_line_MHz": 43.7}, "Au2": {"Vzz_1e21_V_per_m2": 0.73, "asymmetry": 0.0, "Vzz_axis": "along c (towards a neighbouring Cu)", "isotope": "197Au", "quadrupole_coupling_size_MHz": 9.67, "highest_NQR_line_MHz": 4.84}, "Zn": {"Vzz_1e21_V_per_m2": 3.59, "asymmetry": 0.0, "isotope": "67Zn", "quadrupole_coupling_size_MHz": 10.6, "highest_NQR_line_MHz": 3.18}}}, "ground_state": {"method": "r²SCAN", "program": "dft", "energy_above_hull_meV_per_atom": 63, "magnetic_order": "none"}, "notes_on_the_results": {"notes": ["At Au2, a coarser mesh of k-points changes the gradient by 11%.", "By Löwdin's projections in the DFT code, Au1's d orbitals hold 9.77 electrons, and dxy + dx²−y² − (dxz + dyz)/2 − dz² is 0.00, with z along the axis of Vzz; Au2's d orbitals hold 9.69 electrons, and dxy + dx²−y² − (dxz + dyz)/2 − dz² is −0.01, with z along the axis of Vzz. These counts move charge from anions to cations, so they compare only between sites with like neighbours, and to about 0.03 electron. A positive imbalance makes Vzz more positive, but uneven p orbitals, which aren't counted, often outweigh it.", "The gradient at Au1 and Au2 is less sure than the known error says. Those of linear gold(I) were 11 to 38% too small, and those of square-planar gold(III) up to 1.9 mm/s off, most of all where the measured one is near zero.", "At Y, Cu and Zn, a coarser mesh of k-points may change the gradient by up to a quarter, or by 0.04 × 10²¹ V/m² where it is small."]}, "run_times": {"this_property": ["r²SCAN single point with electric field gradients (8 atoms, 3,200 k-points): 3.2 min on 4 vCPUs (Intel Xeon).", "r²SCAN single point with electric field gradients on a coarser k-mesh as a check (8 atoms, 1,350 k-points): 56 s on 4 vCPUs (Intel Xeon).", "r²SCAN single point (8 atoms, 722 k-points): 53 s on 4 vCPUs (Intel Xeon).", "Together these used 20 vCPU-minutes."]}}